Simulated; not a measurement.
{"material": "amorphous Al₀.₅Si₀.₅O₀.₃₉N₀.₉₁ on GaN", "family": "amorphous insulators on GaN and silicon carbide", "design": {"channel": "GaN", "host": "Si", "guest": "Al", "share": 0.5, "nitrogen": 0.7}, "what": "one periodic stack of amorphous Al₀.₅Si₀.₅O₀.₃₉N₀.₉₁ and GaN(0001), with two interfaces", "formula": "Al31Ga120H18N181O26Si31", "method": "Quenched from the melt with the learned potential PET-MAD, and partly relaxed in r²SCAN with the channel's inner planes held. The barriers use this stack's line-up, HSE06 edges for the channel, and dielectric-dependent PBE0 edges for the vibrating glass. The channel is two mirrored halves, whose backs are capped with hydrogen and face each other across a gap.", "check_against_measurements": {"summary": "Barriers for holes were compared with 18 photoemission values from three groups, mostly of simple oxides on GaN. A change of insulator within one group's values was 0.63 eV off, against 1.03 eV for predicting no change, but among the metal oxides alone it was hardly better than predicting no change. Barriers for electrons failed the same check (1.6 eV off, no better than no change), and oxynitrides, the interface's own dipole and the other properties are unchecked.", "properties": {"barrier for holes": {"bar": "missed, with an error in a change of 0.63 eV, where 0.5 was allowed and predicting no change gives 1.03", "least_change_taken_as_resolved": "0.65 eV"}}, "failed": {"barrier for electrons": "an error in a change of 1.63 eV, against a bar of 0.50 and 1.60 for predicting no change"}}, "known_limit": "Against 12 measured cases on GaN and SiC, ten of this method's conduction edges were within about 0.8 eV, as often high as low. MgO's was about 3 eV too low, and that of an oxide of Al and Ti 1.5 eV too high. So a change in the barrier for electrons between insulators was no better than predicting none.", "caveats": ["By our own rule, a cell is partly crystallised if its cations' strongest Bragg peak is over half a perfect crystal's. Glassy ones have 0.15 to 0.4 of it, and some lie between.", "The hybrid's gaps of these glasses can miss those of real films by about 2 eV either way. Silica's is 9.9 eV against a measured 8.9 (Afanas'ev and Stesmans, 2000), and MgO's barriers on GaN are 2.3 eV for holes and 0.1 for electrons, against a measured 1.2 and 2.8 (Supardan and colleagues, 2019)."], "against_photoemission": "This very pair wasn't compared. In the check's Si₃N₄ on GaN, the barrier for holes is 0.53 eV above one group's measured value. Nitrogen moves the valence edge, and this design may miss by another amount.", "quench_ps": 13.8, "partly_crystallised": false, "strongest_bragg_peak_of_the_cations": 0.26, "barriers_ev": {"electrons": 2.046, "holes": -0.29}, "r2scan_gap_at_one_k_point_ev": 1.221, "largest_force_left_ev_angstrom": 0.344, "structure_from_learned_potential": {"lattice_angstrom": [[9.567, 5.524, 0.0], [-9.567, 5.524, 0.0], [0.0, 0.0, 47.398]], "sites_fractional": [["Ga", 0.9974, 0.4913, 0.5934], ["Ga", 0.1771, 0.8409, 0.5904], ["Ga", 0.0027, 0.9984, 0.5911], ["Ga", 0.1683, 0.3352, 0.5878], ["Ga", 0.3378, 0.6684, 0.5893], ["Ga", 0.3386, 0.1691, 0.5913], ["Ga", 0.5152, 0.5033, 0.5941], ["Ga", 0.6601, 0.8198, 0.5948], ["Ga", 0.5093, 0.0077, 0.5958], ["Ga", 0.6668, 0.3457, 0.592], ["Ga", 0.8488, 0.6732, 0.5894], ["Ga", 0.839, 0.1573, 0.5944], ["N", 0.1675, 0.6652, 0.5788], ["N", 0.3442, 0.0067, 0.5787], ["N", 0.1719, 0.1664, 0.5783], ["N", 0.3443, 0.5023, 0.5792], ["N", 0.5053, 0.8387, 0.5795], ["N", 0.4979, 0.3324, 0.5772], ["N", 0.6768, 0.6658, 0.5781], ["N", 0.8297, 0.9881, 0.5784], ["N", 0.6755, 0.1762, 0.5812], ["N", 0.8369, 0.5013, 0.5783], ["N", 0.0108, 0.8376, 0.5767], ["N", 0.9953, 0.3279, 0.5772], ["Ga", 0.1658, 0.6658, 0.5373], ["Ga", 0.3357, 0.0012, 0.5372], ["Ga", 0.1673, 0.1657, 0.5368], ["Ga", 0.336, 0.5006, 0.537], ["Ga", 0.5023, 0.8357, 0.5378], ["Ga", 0.4996, 0.3333, 0.5365], ["Ga", 0.6677, 0.6671, 0.5372], ["Ga", 0.8322, 0.9982, 0.5376], ["Ga", 0.6684, 0.1679, 0.5387], ["Ga", 0.8338, 0.4997, 0.537], ["Ga", 0.0012, 0.8341, 0.5362], ["Ga", 0.9974, 0.3323, 0.5368], ["N", 0.0, 0.5, 0.5237], ["N", 0.1667, 0.8333, 0.5237], ["N", 0.0, 0.0, 0.5237], ["N", 0.1667, 0.3333, 0.5237], ["N", 0.3333, 0.6667, 0.5237], ["N", 0.3333, 0.1667, 0.5237], ["N", 0.5, 0.5, 0.5237], ["N", 0.6667, 0.8333, 0.5237], ["N", 0.5, 0.0, 0.5237], ["N", 0.6667, 0.3333, 0.5237], ["N", 0.8333, 0.6667, 0.5237], ["N", 0.8333, 0.1667, 0.5237], ["Ga", 0.0, 0.5, 0.4824], ["Ga", 0.1667, 0.8333, 0.4824], ["Ga", 0.0, 0.0, 0.4824], ["Ga", 0.1667, 0.3333, 0.4824], ["Ga", 0.3333, 0.6667, 0.4824], ["Ga", 0.3333, 0.1667, 0.4824], ["Ga", 0.5, 0.5, 0.4824], ["Ga", 0.6667, 0.8333, 0.4824], ["Ga", 0.5, 0.0, 0.4824], ["Ga", 0.6667, 0.3333, 0.4824], ["Ga", 0.8333, 0.6667, 0.4824], ["Ga", 0.8333, 0.1667, 0.4824], ["N", 0.1667, 0.6667, 0.4689], ["N", 0.3333, 1.0, 0.4689], ["N", 0.1667, 0.1667, 0.4689], ["N", 0.3333, 0.5, 0.4689], ["N", 0.5, 0.8333, 0.4689], ["N", 0.5, 0.3333, 0.4689], ["N", 0.6667, 0.6667, 0.4689], ["N", 0.8333, 1.0, 0.4689], ["N", 0.6667, 0.1667, 0.4689], ["N", 0.8333, 0.5, 0.4689], ["N", 0.0, 0.8333, 0.4689], ["N", 1.0, 0.3333, 0.4689], ["Ga", 0.1667, 0.6667, 0.4276], ["Ga", 0.3333, 1.0, 0.4276], ["Ga", 0.1667, 0.1667, 0.4276], ["Ga", 0.3333, 0.5, 0.4276], ["Ga", 0.5, 0.8333, 0.4276], ["Ga", 0.5, 0.3333, 0.4276], ["Ga", 0.6667, 0.6667, 0.4276], ["Ga", 0.8333, 1.0, 0.4276], ["Ga", 0.6667, 0.1667, 0.4276], ["Ga", 0.8333, 0.5, 0.4276], ["Ga", 0.0, 0.8333, 0.4276], ["Ga", 1.0, 0.3333, 0.4276], ["N", 0.0, 0.5, 0.4141], ["N", 0.1667, 0.8333, 0.4141], ["N", 0.0, 0.0, 0.4141], ["N", 0.1667, 0.3333, 0.4141], ["N", 0.3333, 0.6667, 0.4141], ["N", 0.3333, 0.1667, 0.4141], ["N", 0.5, 0.5, 0.4141], ["N", 0.6667, 0.8333, 0.4141], ["N", 0.5, 0.0, 0.4141], ["N", 0.6667, 0.3333, 0.4141], ["N", 0.8333, 0.6667, 0.4141], ["N", 0.8333, 0.1667, 0.4141], ["Ga", 0.0, 0.5, 0.3728], ["Ga", 0.1667, 0.8333, 0.3728], ["Ga", 0.0, 0.0, 0.3728], ["Ga", 0.1667, 0.3333, 0.3728], ["Ga", 0.3333, 0.6667, 0.3728], ["Ga", 0.3333, 0.1667, 0.3728], ["Ga", 0.5, 0.5, 0.3728], ["Ga", 0.6667, 0.8333, 0.3728], ["Ga", 0.5, 0.0, 0.3728], ["Ga", 0.6667, 0.3333, 0.3728], ["Ga", 0.8333, 0.6667, 0.3728], ["Ga", 0.8333, 0.1667, 0.3728], ["N", 0.1667, 0.6667, 0.3593], ["N", 0.3333, 1.0, 0.3593], ["N", 0.1667, 0.1667, 0.3593], ["N", 0.3333, 0.5, 0.3593], ["N", 0.5, 0.8333, 0.3593], ["N", 0.5, 0.3333, 0.3593], ["N", 0.6667, 0.6667, 0.3593], ["N", 0.8333, 1.0, 0.3593], ["N", 0.6667, 0.1667, 0.3593], ["N", 0.8333, 0.5, 0.3593], ["N", 0.0, 0.8333, 0.3593], ["N", 1.0, 0.3333, 0.3593], ["H", 0.3333, 1.0, 0.3378], ["H", 0.1667, 0.1667, 0.3378], ["H", 0.3333, 0.5, 0.3378], ["H", 0.5, 0.8333, 0.3378], ["H", 0.6667, 0.6667, 0.3378], ["H", 0.6667, 0.1667, 0.3378], ["H", 0.8333, 0.5, 0.3378], ["H", 0.0, 0.8333, 0.3378], ["H", 1.0, 0.3333, 0.3378], ["Ga", 0.0012, 0.5143, 0.9992], ["Ga", 0.1777, 0.8391, 0.9985], ["Ga", 0.9998, 0.9986, 0.0077], ["Ga", 0.1577, 0.3321, 0.0008], ["Ga", 0.3322, 0.6674, 0.9997], ["Ga", 0.3383, 0.1708, 0.9982], ["Ga", 0.4997, 0.4976, 0.9999], ["Ga", 0.661, 0.8299, 0.002], ["Ga", 0.5058, 0.0085, 0.0001], ["Ga", 0.6744, 0.3379, 0.9997], ["Ga", 0.8263, 0.6712, 0.0008], ["Ga", 0.8327, 0.1671, 0.9968], ["N", 0.1719, 0.6716, 0.0143], ["N", 0.3372, 0.0076, 0.014], ["N", 0.1671, 0.1692, 0.0128], ["N", 0.3301, 0.4977, 0.0122], ["N", 0.4961, 0.8354, 0.0132], ["N", 0.5027, 0.3345, 0.0131], ["N", 0.6603, 0.6645, 0.0155], ["N", 0.832, 0.9997, 0.0134], ["N", 0.6746, 0.1712, 0.014], ["N", 0.8355, 0.5093, 0.0148], ["N", 0.004, 0.8334, 0.0125], ["N", 0.9948, 0.3379, 0.0118], ["Ga", 0.1672, 0.6671, 0.0548], ["Ga", 0.3341, 0.001, 0.0545], ["Ga", 0.1695, 0.1688, 0.0555], ["Ga", 0.3338, 0.5006, 0.0545], ["Ga", 0.4984, 0.8337, 0.0547], ["Ga", 0.5011, 0.3334, 0.0543], ["Ga", 0.666, 0.6656, 0.0557], ["Ga", 0.8312, 0.0005, 0.0555], ["Ga", 0.6679, 0.1677, 0.0546], ["Ga", 0.8336, 0.5005, 0.055], ["Ga", 0.0008, 0.8305, 0.0552], ["Ga", 0.9979, 0.3341, 0.054], ["N", 0.0, 0.5, 0.0683], ["N", 0.1667, 0.8333, 0.0683], ["N", 0.0, 0.0, 0.0683], ["N", 0.1667, 0.3333, 0.0683], ["N", 0.3333, 0.6667, 0.0683], ["N", 0.3333, 0.1667, 0.0683], ["N", 0.5, 0.5, 0.0683], ["N", 0.6667, 0.8333, 0.0683], ["N", 0.5, 0.0, 0.0683], ["N", 0.6667, 0.3333, 0.0683], ["N", 0.8333, 0.6667, 0.0683], ["N", 0.8333, 0.1667, 0.0683], ["Ga", 0.0, 0.5, 0.1096], ["Ga", 0.1667, 0.8333, 0.1096], ["Ga", 0.0, 0.0, 0.1096], ["Ga", 0.1667, 0.3333, 0.1096], ["Ga", 0.3333, 0.6667, 0.1096], ["Ga", 0.3333, 0.1667, 0.1096], ["Ga", 0.5, 0.5, 0.1096], ["Ga", 0.6667, 0.8333, 0.1096], ["Ga", 0.5, 0.0, 0.1096], ["Ga", 0.6667, 0.3333, 0.1096], ["Ga", 0.8333, 0.6667, 0.1096], ["Ga", 0.8333, 0.1667, 0.1096], ["N", 0.1667, 0.6667, 0.1231], ["N", 0.3333, 1.0, 0.1231], ["N", 0.1667, 0.1667, 0.1231], ["N", 0.3333, 0.5, 0.1231], ["N", 0.5, 0.8333, 0.1231], ["N", 0.5, 0.3333, 0.1231], ["N", 0.6667, 0.6667, 0.1231], ["N", 0.8333, 1.0, 0.1231], ["N", 0.6667, 0.1667, 0.1231], ["N", 0.8333, 0.5, 0.1231], ["N", 0.0, 0.8333, 0.1231], ["N", 1.0, 0.3333, 0.1231], ["Ga", 0.1667, 0.6667, 0.1644], ["Ga", 0.3333, 1.0, 0.1644], ["Ga", 0.1667, 0.1667, 0.1644], ["Ga", 0.3333, 0.5, 0.1644], ["Ga", 0.5, 0.8333, 0.1644], ["Ga", 0.5, 0.3333, 0.1644], ["Ga", 0.6667, 0.6667, 0.1644], ["Ga", 0.8333, 1.0, 0.1644], ["Ga", 0.6667, 0.1667, 0.1644], ["Ga", 0.8333, 0.5, 0.1644], ["Ga", 0.0, 0.8333, 0.1644], ["Ga", 1.0, 0.3333, 0.1644], ["N", 0.0, 0.5, 0.1779], ["N", 0.1667, 0.8333, 0.1779], ["N", 0.0, 0.0, 0.1779], ["N", 0.1667, 0.3333, 0.1779], ["N", 0.3333, 0.6667, 0.1779], ["N", 0.3333, 0.1667, 0.1779], ["N", 0.5, 0.5, 0.1779], ["N", 0.6667, 0.8333, 0.1779], ["N", 0.5, 0.0, 0.1779], ["N", 0.6667, 0.3333, 0.1779], ["N", 0.8333, 0.6667, 0.1779], ["N", 0.8333, 0.1667, 0.1779], ["Ga", 0.0, 0.5, 0.2192], ["Ga", 0.1667, 0.8333, 0.2192], ["Ga", 0.0, 0.0, 0.2192], ["Ga", 0.1667, 0.3333, 0.2192], ["Ga", 0.3333, 0.6667, 0.2192], ["Ga", 0.3333, 0.1667, 0.2192], ["Ga", 0.5, 0.5, 0.2192], ["Ga", 0.6667, 0.8333, 0.2192], ["Ga", 0.5, 0.0, 0.2192], ["Ga", 0.6667, 0.3333, 0.2192], ["Ga", 0.8333, 0.6667, 0.2192], ["Ga", 0.8333, 0.1667, 0.2192], ["N", 0.1667, 0.6667, 0.2327], ["N", 0.3333, 1.0, 0.2327], ["N", 0.1667, 0.1667, 0.2327], ["N", 0.3333, 0.5, 0.2327], ["N", 0.5, 0.8333, 0.2327], ["N", 0.5, 0.3333, 0.2327], ["N", 0.6667, 0.6667, 0.2327], ["N", 0.8333, 1.0, 0.2327], ["N", 0.6667, 0.1667, 0.2327], ["N", 0.8333, 0.5, 0.2327], ["N", 0.0, 0.8333, 0.2327], ["N", 1.0, 0.3333, 0.2327], ["H", 0.3333, 1.0, 0.2542], ["H", 0.1667, 0.1667, 0.2542], ["H", 0.3333, 0.5, 0.2542], ["H", 0.5, 0.8333, 0.2542], ["H", 0.6667, 0.6667, 0.2542], ["H", 0.6667, 0.1667, 0.2542], ["H", 0.8333, 0.5, 0.2542], ["H", 0.0, 0.8333, 0.2542], ["H", 1.0, 0.3333, 0.2542], ["N", 0.5816, 0.3337, 0.6852], ["Si", 0.236, 0.5988, 0.6933], ["Si", 0.0416, 0.696, 0.6928], ["Al", 0.0481, 0.5644, 0.8859], ["Si", 0.6525, 0.4619, 0.8079], ["N", 0.6951, 0.6311, 0.6823], ["Al", 0.1983, 0.2205, 0.8898], ["Si", 0.2235, 0.4405, 0.8518], ["O", 0.7013, 0.4105, 0.7797], ["N", 0.9497, 0.2144, 0.717], ["Al", 0.4024, 0.0574, 0.8794], ["Al", 0.5177, 0.5969, 0.878], ["N", 0.3746, 0.9044, 0.8581], ["Si", 0.6398, 0.6623, 0.949], ["Si", 0.9469, 0.4346, 0.6638], ["N", 0.3549, 0.0379, 0.6908], ["Al", 0.7799, 0.1808, 0.7043], ["Al", 0.5615, 0.4166, 0.753], ["Si", 0.8049, 0.385, 0.8461], ["N", 0.4212, 0.6785, 0.6846], ["N", 0.8298, 0.1245, 0.9566], ["N", 0.1507, 0.1195, 0.7162], ["N", 0.4376, 0.4609, 0.7285], ["Si", 0.179, 0.6958, 0.9462], ["N", 0.2428, 0.2227, 0.8147], ["Si", 0.6351, 0.062, 0.7564], ["Al", 0.5162, 0.873, 0.8402], ["N", 0.8955, 0.5308, 0.6853], ["N", 0.3483, 0.1688, 0.9579], ["Al", 0.4923, 0.1663, 0.7154], ["Al", 0.3406, 0.5268, 0.7493], ["N", 0.8946, 0.5374, 0.8663], ["Si", 0.7744, 0.0635, 0.7988], ["Al", 0.3481, 0.4179, 0.8098], ["Si", 0.2855, 0.8779, 0.8235], ["N", 0.3735, 0.203, 0.8679], ["Al", 0.823, 0.3511, 0.7823], ["N", 0.5148, 0.0248, 0.6353], ["O", 0.8741, 0.7115, 0.6305], ["Si", 0.8048, 0.5942, 0.8869], ["Al", 0.113, 0.5638, 0.8243], ["N", 0.2004, 0.457, 0.8154], ["Si", 0.0273, 0.8496, 0.6435], ["Al", 0.0678, 0.1667, 0.8335], ["Al", 0.0725, 0.3703, 0.7355], ["N", 0.2125, 0.5565, 0.7277], ["O", 0.3714, 0.0143, 0.9136], ["O", 0.3484, 0.4596, 0.654], ["N", 0.493, 0.4142, 0.7927], ["N", 0.7916, 0.6675, 0.9602], ["N", 0.6296, 0.3564, 0.8372], ["O", 0.7003, 0.2063, 0.9183], ["Al", 0.8062, 0.8161, 0.7012], ["O", 0.5393, 0.3148, 0.9193], ["N", 0.4736, 0.9166, 0.7459], ["Al", 0.1781, 0.9857, 0.7006], ["N", 0.8239, 0.088, 0.6324], ["N", 0.7996, 0.9781, 0.8828], ["N", 0.1152, 0.2841, 0.8652], ["O", 0.0866, 0.1995, 0.6677], ["O", 0.3201, 0.6679, 0.6301], ["Si", 0.3963, 0.7909, 0.7719], ["N", 0.4655, 0.6831, 0.7705], ["Si", 0.43, 0.6374, 0.649], ["Al", 0.9544, 0.9461, 0.8841], ["O", 0.6283, 0.712, 0.9147], ["Si", 0.5224, 0.3192, 0.6519], ["Si", 0.7822, 0.0904, 0.8585], ["N", 0.2434, 0.861, 0.9604], ["N", 0.0172, 0.5948, 0.9622], ["N", 0.1245, 0.7378, 0.8235], ["N", 0.5044, 0.7612, 0.8747], ["Al", 0.2879, 0.2699, 0.7359], ["N", 0.5801, 0.6931, 0.6301], ["N", 0.2012, 0.3433, 0.7603], ["N", 0.1845, 0.683, 0.9105], ["N", 0.5308, 0.0525, 0.9613], ["O", 0.0687, 0.7127, 0.7261], ["N", 0.6137, 0.4449, 0.6277], ["Si", 0.6933, 0.3426, 0.9283], ["N", 0.3188, 0.0402, 0.8148], ["Si", 0.6411, 0.783, 0.7587], ["N", 0.1119, 0.4468, 0.6751], ["N", 0.0163, 0.9872, 0.6308], ["O", 0.3849, 0.1853, 0.6375], ["N", 0.7126, 0.9548, 0.7695], ["Al", 0.3584, 0.0084, 0.6524], ["N", 0.0968, 0.0358, 0.8573], ["N", 0.3161, 0.3622, 0.9158], ["N", 0.9931, 0.419, 0.7645], ["O", 0.647, 0.0131, 0.6873], ["Al", 0.9982, 0.1722, 0.9403], ["N", 0.1901, 0.7099, 0.6791], ["O", 0.6185, 0.7773, 0.9653], ["O", 0.1221, 0.3257, 0.624], ["O", 0.8857, 0.7654, 0.89], ["Si", 0.6445, 0.8584, 0.8984], ["N", 0.9131, 0.4532, 0.8166], ["Si", 0.8351, 0.675, 0.75], ["N", 0.8192, 0.5097, 0.9168], ["N", 0.6283, 0.5206, 0.879], ["Al", 0.2954, 0.4662, 0.945], ["O", 0.2297, 0.7122, 0.7738], ["N", 0.7269, 0.5229, 0.7315], ["Al", 0.0733, 0.3296, 0.788], ["Al", 0.5364, 0.607, 0.7043], ["Al", 0.6974, 0.6277, 0.6437], ["Al", 0.941, 0.6457, 0.8101], ["Si", 0.9374, 0.056, 0.6501], ["Al", 0.1674, 0.6798, 0.6411], ["Si", 0.5147, 0.3766, 0.8593], ["O", 0.9022, 0.8111, 0.7299], ["Si", 0.0152, 0.1242, 0.7014], ["Si", 0.4198, 0.3237, 0.9378], ["N", 0.9995, 0.5184, 0.6322], ["N", 0.1908, 0.572, 0.8623], ["Si", 0.7281, 0.4981, 0.6963], ["Si", 0.6692, 0.0795, 0.9408], ["O", 0.7207, 0.6982, 0.7691], ["N", 0.4821, 0.4925, 0.9575], ["O", 0.05, 0.0949, 0.9133], ["N", 0.7955, 0.2421, 0.8615], ["Al", 0.5333, 0.8657, 0.709], ["O", 0.1376, 0.3161, 0.9598], ["O", 0.9465, 0.6621, 0.7722], ["Si", 0.3723, 0.0247, 0.9478], ["O", 0.2784, 0.6167, 0.9585], ["Si", 0.2537, 0.1114, 0.8385], ["O", 0.4138, 0.8483, 0.808], ["N", 0.9483, 0.1641, 0.807], ["O", 0.6023, 0.9403, 0.9205], ["O", 0.8129, 0.2702, 0.6693], ["Si", 0.8535, 0.5561, 0.9514], ["N", 0.7339, 0.3858, 0.9626], ["N", 0.4193, 0.2193, 0.7495], ["N", 0.1803, 0.8536, 0.6313], ["N", 0.6382, 0.7845, 0.7217], ["Si", 0.1739, 0.3632, 0.6552], ["Al", 0.3169, 0.7393, 0.8813], ["Al", 0.3722, 0.1955, 0.7885], ["N", 0.0321, 0.8368, 0.6795], ["Al", 0.681, 0.0834, 0.6524], ["N", 0.7053, 0.1625, 0.7864], ["N", 0.6584, 0.1791, 0.7297], ["N", 0.8868, 0.9843, 0.683], ["Al", 0.0852, 0.6128, 0.7528], ["N", 0.4032, 0.4673, 0.8507], ["N", 0.6964, 0.9825, 0.8311], ["O", 0.7727, 0.617, 0.8179]]}, "structure_after_r2scan": {"lattice_angstrom": [[9.567, 5.524, 0.0], [-9.567, 5.524, 0.0], [0.0, 0.0, 47.398]], "sites_fractional": [["Ga", 0.9903, 0.4914, 0.5925], ["Ga", 0.1727, 0.8366, 0.5905], ["Ga", 0.0062, 0.9965, 0.5914], ["Ga", 0.1576, 0.3297, 0.5887], ["Ga", 0.3359, 0.6681, 0.5898], ["Ga", 0.3393, 0.1742, 0.5946], ["Ga", 0.5046, 0.5139, 0.5928], ["Ga", 0.6798, 0.8509, 0.5947], ["Ga", 0.5062, 0.0175, 0.5959], ["Ga", 0.668, 0.3454, 0.5942], ["Ga", 0.8396, 0.6716, 0.5895], ["Ga", 0.8414, 0.1586, 0.5935], ["N", 0.1663, 0.6646, 0.5786], ["N", 0.3396, 0.008, 0.5795], ["N", 0.1725, 0.1667, 0.5791], ["N", 0.3309, 0.4986, 0.5782], ["N", 0.5057, 0.8439, 0.5818], ["N", 0.4986, 0.3409, 0.579], ["N", 0.6748, 0.6796, 0.5785], ["N", 0.8445, 0.0016, 0.5764], ["N", 0.6755, 0.1755, 0.5812], ["N", 0.8321, 0.5027, 0.5776], ["N", 0.0071, 0.8332, 0.5766], ["N", 0.9923, 0.3316, 0.5761], ["Ga", 0.1654, 0.6657, 0.5373], ["Ga", 0.3351, 0.0021, 0.5378], ["Ga", 0.168, 0.1658, 0.5375], ["Ga", 0.3334, 0.4993, 0.5369], ["Ga", 0.5024, 0.8365, 0.5384], ["Ga", 0.4994, 0.3339, 0.5379], ["Ga", 0.6681, 0.6692, 0.5374], ["Ga", 0.8348, 0.0004, 0.5365], ["Ga", 0.6688, 0.1687, 0.5389], ["Ga", 0.8327, 0.4994, 0.537], ["Ga", 0.0006, 0.8334, 0.5363], ["Ga", 0.9977, 0.3328, 0.5363], ["N", 0.0, 0.5, 0.5237], ["N", 0.1667, 0.8333, 0.5237], ["N", 0.0, 0.0, 0.5237], ["N", 0.1667, 0.3333, 0.5237], ["N", 0.3333, 0.6667, 0.5237], ["N", 0.3333, 0.1667, 0.5237], ["N", 0.5, 0.5, 0.5237], ["N", 0.6667, 0.8333, 0.5237], ["N", 0.5, 0.0, 0.5237], ["N", 0.6667, 0.3333, 0.5237], ["N", 0.8333, 0.6667, 0.5237], ["N", 0.8333, 0.1667, 0.5237], ["Ga", 0.0, 0.5, 0.4824], ["Ga", 0.1667, 0.8333, 0.4824], ["Ga", 0.0, 0.0, 0.4824], ["Ga", 0.1667, 0.3333, 0.4824], ["Ga", 0.3333, 0.6667, 0.4824], ["Ga", 0.3333, 0.1667, 0.4824], ["Ga", 0.5, 0.5, 0.4824], ["Ga", 0.6667, 0.8333, 0.4824], ["Ga", 0.5, 0.0, 0.4824], ["Ga", 0.6667, 0.3333, 0.4824], ["Ga", 0.8333, 0.6667, 0.4824], ["Ga", 0.8333, 0.1667, 0.4824], ["N", 0.1667, 0.6667, 0.4689], ["N", 0.3333, 1.0, 0.4689], ["N", 0.1667, 0.1667, 0.4689], ["N", 0.3333, 0.5, 0.4689], ["N", 0.5, 0.8333, 0.4689], ["N", 0.5, 0.3333, 0.4689], ["N", 0.6667, 0.6667, 0.4689], ["N", 0.8333, 1.0, 0.4689], ["N", 0.6667, 0.1667, 0.4689], ["N", 0.8333, 0.5, 0.4689], ["N", 0.0, 0.8333, 0.4689], ["N", 1.0, 0.3333, 0.4689], ["Ga", 0.1667, 0.6667, 0.4276], ["Ga", 0.3333, 1.0, 0.4276], ["Ga", 0.1667, 0.1667, 0.4276], ["Ga", 0.3333, 0.5, 0.4276], ["Ga", 0.5, 0.8333, 0.4276], ["Ga", 0.5, 0.3333, 0.4276], ["Ga", 0.6667, 0.6667, 0.4276], ["Ga", 0.8333, 1.0, 0.4276], ["Ga", 0.6667, 0.1667, 0.4276], ["Ga", 0.8333, 0.5, 0.4276], ["Ga", 0.0, 0.8333, 0.4276], ["Ga", 1.0, 0.3333, 0.4276], ["N", 0.0, 0.5, 0.4141], ["N", 0.1667, 0.8333, 0.4141], ["N", 0.0, 0.0, 0.4141], ["N", 0.1667, 0.3333, 0.4141], ["N", 0.3333, 0.6667, 0.4141], ["N", 0.3333, 0.1667, 0.4141], ["N", 0.5, 0.5, 0.4141], ["N", 0.6667, 0.8333, 0.4141], ["N", 0.5, 0.0, 0.4141], ["N", 0.6667, 0.3333, 0.4141], ["N", 0.8333, 0.6667, 0.4141], ["N", 0.8333, 0.1667, 0.4141], ["Ga", 0.0, 0.5, 0.3728], ["Ga", 0.1667, 0.8333, 0.3728], ["Ga", 0.0, 0.0, 0.3728], ["Ga", 0.1667, 0.3333, 0.3728], ["Ga", 0.3333, 0.6667, 0.3728], ["Ga", 0.3333, 0.1667, 0.3728], ["Ga", 0.5, 0.5, 0.3728], ["Ga", 0.6667, 0.8333, 0.3728], ["Ga", 0.5, 0.0, 0.3728], ["Ga", 0.6667, 0.3333, 0.3728], ["Ga", 0.8333, 0.6667, 0.3728], ["Ga", 0.8333, 0.1667, 0.3728], ["N", 0.1667, 0.6667, 0.3593], ["N", 0.3333, 1.0, 0.3593], ["N", 0.1667, 0.1667, 0.3593], ["N", 0.3333, 0.5, 0.3593], ["N", 0.5, 0.8333, 0.3593], ["N", 0.5, 0.3333, 0.3593], ["N", 0.6667, 0.6667, 0.3593], ["N", 0.8333, 1.0, 0.3593], ["N", 0.6667, 0.1667, 0.3593], ["N", 0.8333, 0.5, 0.3593], ["N", 0.0, 0.8333, 0.3593], ["N", 1.0, 0.3333, 0.3593], ["H", 0.3333, 1.0, 0.3378], ["H", 0.1667, 0.1667, 0.3378], ["H", 0.3333, 0.5, 0.3378], ["H", 0.5, 0.8333, 0.3378], ["H", 0.6667, 0.6667, 0.3378], ["H", 0.6667, 0.1667, 0.3378], ["H", 0.8333, 0.5, 0.3378], ["H", 0.0, 0.8333, 0.3378], ["H", 1.0, 0.3333, 0.3378], ["Ga", 0.9965, 0.5097, 0.9988], ["Ga", 0.1741, 0.8337, 0.998], ["Ga", 0.997, 0.9959, 0.0072], ["Ga", 0.1537, 0.3285, 0.0007], ["Ga", 0.3284, 0.6631, 0.9988], ["Ga", 0.3342, 0.1652, 0.9982], ["Ga", 0.4953, 0.493, 0.9994], ["Ga", 0.6571, 0.8253, 0.0019], ["Ga", 0.5022, 0.0041, 0.0], ["Ga", 0.6701, 0.3337, 0.0], ["Ga", 0.8224, 0.6673, 0.0007], ["Ga", 0.8278, 0.1629, 0.9965], ["N", 0.1682, 0.6669, 0.0139], ["N", 0.3332, 0.0021, 0.0139], ["N", 0.1646, 0.1666, 0.013], ["N", 0.3267, 0.4945, 0.0121], ["N", 0.4925, 0.8311, 0.0133], ["N", 0.4984, 0.3304, 0.0132], ["N", 0.6564, 0.6601, 0.0157], ["N", 0.8285, 0.9957, 0.0134], ["N", 0.6704, 0.167, 0.014], ["N", 0.8322, 0.5057, 0.0149], ["N", 0.0014, 0.8305, 0.0124], ["N", 0.9909, 0.334, 0.0119], ["Ga", 0.167, 0.6666, 0.0545], ["Ga", 0.3336, 0.0004, 0.0544], ["Ga", 0.1691, 0.1685, 0.0552], ["Ga", 0.3333, 0.5003, 0.0542], ["Ga", 0.4977, 0.833, 0.0545], ["Ga", 0.5005, 0.3332, 0.0542], ["Ga", 0.6653, 0.6651, 0.0556], ["Ga", 0.8308, 0.0001, 0.0553], ["Ga", 0.6675, 0.1671, 0.0545], ["Ga", 0.8333, 0.5003, 0.0549], ["Ga", 0.0007, 0.8304, 0.0549], ["Ga", 0.9973, 0.3337, 0.0538], ["N", 0.0, 0.5, 0.0683], ["N", 0.1667, 0.8333, 0.0683], ["N", 0.0, 0.0, 0.0683], ["N", 0.1667, 0.3333, 0.0683], ["N", 0.3333, 0.6667, 0.0683], ["N", 0.3333, 0.1667, 0.0683], ["N", 0.5, 0.5, 0.0683], ["N", 0.6667, 0.8333, 0.0683], ["N", 0.5, 0.0, 0.0683], ["N", 0.6667, 0.3333, 0.0683], ["N", 0.8333, 0.6667, 0.0683], ["N", 0.8333, 0.1667, 0.0683], ["Ga", 0.0, 0.5, 0.1096], ["Ga", 0.1667, 0.8333, 0.1096], ["Ga", 0.0, 0.0, 0.1096], ["Ga", 0.1667, 0.3333, 0.1096], ["Ga", 0.3333, 0.6667, 0.1096], ["Ga", 0.3333, 0.1667, 0.1096], ["Ga", 0.5, 0.5, 0.1096], ["Ga", 0.6667, 0.8333, 0.1096], ["Ga", 0.5, 0.0, 0.1096], ["Ga", 0.6667, 0.3333, 0.1096], ["Ga", 0.8333, 0.6667, 0.1096], ["Ga", 0.8333, 0.1667, 0.1096], ["N", 0.1667, 0.6667, 0.1231], ["N", 0.3333, 1.0, 0.1231], ["N", 0.1667, 0.1667, 0.1231], ["N", 0.3333, 0.5, 0.1231], ["N", 0.5, 0.8333, 0.1231], ["N", 0.5, 0.3333, 0.1231], ["N", 0.6667, 0.6667, 0.1231], ["N", 0.8333, 1.0, 0.1231], ["N", 0.6667, 0.1667, 0.1231], ["N", 0.8333, 0.5, 0.1231], ["N", 0.0, 0.8333, 0.1231], ["N", 1.0, 0.3333, 0.1231], ["Ga", 0.1667, 0.6667, 0.1644], ["Ga", 0.3333, 1.0, 0.1644], ["Ga", 0.1667, 0.1667, 0.1644], ["Ga", 0.3333, 0.5, 0.1644], ["Ga", 0.5, 0.8333, 0.1644], ["Ga", 0.5, 0.3333, 0.1644], ["Ga", 0.6667, 0.6667, 0.1644], ["Ga", 0.8333, 1.0, 0.1644], ["Ga", 0.6667, 0.1667, 0.1644], ["Ga", 0.8333, 0.5, 0.1644], ["Ga", 0.0, 0.8333, 0.1644], ["Ga", 1.0, 0.3333, 0.1644], ["N", 0.0, 0.5, 0.1779], ["N", 0.1667, 0.8333, 0.1779], ["N", 0.0, 0.0, 0.1779], ["N", 0.1667, 0.3333, 0.1779], ["N", 0.3333, 0.6667, 0.1779], ["N", 0.3333, 0.1667, 0.1779], ["N", 0.5, 0.5, 0.1779], ["N", 0.6667, 0.8333, 0.1779], ["N", 0.5, 0.0, 0.1779], ["N", 0.6667, 0.3333, 0.1779], ["N", 0.8333, 0.6667, 0.1779], ["N", 0.8333, 0.1667, 0.1779], ["Ga", 0.0, 0.5, 0.2192], ["Ga", 0.1667, 0.8333, 0.2192], ["Ga", 0.0, 0.0, 0.2192], ["Ga", 0.1667, 0.3333, 0.2192], ["Ga", 0.3333, 0.6667, 0.2192], ["Ga", 0.3333, 0.1667, 0.2192], ["Ga", 0.5, 0.5, 0.2192], ["Ga", 0.6667, 0.8333, 0.2192], ["Ga", 0.5, 0.0, 0.2192], ["Ga", 0.6667, 0.3333, 0.2192], ["Ga", 0.8333, 0.6667, 0.2192], ["Ga", 0.8333, 0.1667, 0.2192], ["N", 0.1667, 0.6667, 0.2327], ["N", 0.3333, 1.0, 0.2327], ["N", 0.1667, 0.1667, 0.2327], ["N", 0.3333, 0.5, 0.2327], ["N", 0.5, 0.8333, 0.2327], ["N", 0.5, 0.3333, 0.2327], ["N", 0.6667, 0.6667, 0.2327], ["N", 0.8333, 1.0, 0.2327], ["N", 0.6667, 0.1667, 0.2327], ["N", 0.8333, 0.5, 0.2327], ["N", 0.0, 0.8333, 0.2327], ["N", 1.0, 0.3333, 0.2327], ["H", 0.3333, 1.0, 0.2542], ["H", 0.1667, 0.1667, 0.2542], ["H", 0.3333, 0.5, 0.2542], ["H", 0.5, 0.8333, 0.2542], ["H", 0.6667, 0.6667, 0.2542], ["H", 0.6667, 0.1667, 0.2542], ["H", 0.8333, 0.5, 0.2542], ["H", 0.0, 0.8333, 0.2542], ["H", 1.0, 0.3333, 0.2542], ["N", 0.5624, 0.2772, 0.6863], ["Si", 0.2078, 0.5475, 0.6924], ["Si", 0.0187, 0.6527, 0.6932], ["Al", 0.0431, 0.5577, 0.8815], ["Si", 0.6284, 0.4268, 0.8074], ["N", 0.6631, 0.5784, 0.6832], ["Al", 0.1838, 0.2011, 0.8898], ["Si", 0.2077, 0.4226, 0.8509], ["O", 0.6757, 0.3686, 0.7803], ["N", 0.9152, 0.167, 0.7165], ["Al", 0.391, 0.0425, 0.8794], ["Al", 0.5079, 0.5852, 0.8738], ["N", 0.356, 0.8842, 0.8588], ["Si", 0.6323, 0.6533, 0.9491], ["Si", 0.9233, 0.4, 0.6625], ["N", 0.3242, 0.9966, 0.6906], ["Al", 0.7491, 0.1387, 0.704], ["Al", 0.5321, 0.3743, 0.7529], ["Si", 0.7894, 0.3615, 0.8462], ["N", 0.3834, 0.6061, 0.6822], ["N", 0.8216, 0.115, 0.9567], ["N", 0.119, 0.0786, 0.7144], ["N", 0.4081, 0.4162, 0.7284], ["Si", 0.167, 0.6815, 0.9451], ["N", 0.2218, 0.1962, 0.815], ["Si", 0.6011, 0.0143, 0.7591], ["Al", 0.4944, 0.8506, 0.8409], ["N", 0.8705, 0.4877, 0.6855], ["N", 0.3401, 0.1566, 0.9581], ["Al", 0.463, 0.1262, 0.715], ["Al", 0.3087, 0.4804, 0.749], ["N", 0.875, 0.5127, 0.8667], ["Si", 0.7511, 0.025, 0.7994], ["Al", 0.3302, 0.3921, 0.8093], ["Si", 0.2608, 0.8531, 0.8254], ["N", 0.3591, 0.1869, 0.8683], ["Al", 0.8004, 0.3146, 0.7839], ["N", 0.5118, 0.0619, 0.6373], ["O", 0.8506, 0.6741, 0.6305], ["Si", 0.7899, 0.577, 0.8866], ["Al", 0.1081, 0.5492, 0.8187], ["N", 0.1781, 0.424, 0.8142], ["Si", 0.0027, 0.81, 0.6437], ["Al", 0.0517, 0.1458, 0.8349], ["Al", 0.0399, 0.321, 0.7354], ["N", 0.181, 0.5103, 0.7272], ["O", 0.364, 0.0017, 0.9137], ["O", 0.2887, 0.3892, 0.648], ["N", 0.4682, 0.3763, 0.792], ["N", 0.7846, 0.6601, 0.9608], ["N", 0.6119, 0.3304, 0.8378], ["O", 0.6922, 0.1977, 0.9186], ["Al", 0.7652, 0.7627, 0.7017], ["O", 0.5255, 0.2992, 0.919], ["N", 0.4349, 0.8666, 0.7499], ["Al", 0.1477, 0.9426, 0.7007], ["N", 0.7672, 0.0088, 0.6291], ["N", 0.788, 0.9594, 0.8823], ["N", 0.1024, 0.2693, 0.8658], ["O", 0.0309, 0.1453, 0.6661], ["O", 0.306, 0.6354, 0.6297], ["Si", 0.3614, 0.7383, 0.7752], ["N", 0.4324, 0.6325, 0.7722], ["Si", 0.3898, 0.5635, 0.6476], ["Al", 0.9418, 0.9287, 0.8851], ["O", 0.6279, 0.705, 0.9157], ["Si", 0.5258, 0.2394, 0.6504], ["Si", 0.7667, 0.0655, 0.8574], ["N", 0.2337, 0.848, 0.9596], ["N", 0.0063, 0.5823, 0.9615], ["N", 0.0997, 0.7157, 0.8239], ["N", 0.4924, 0.7452, 0.8757], ["Al", 0.257, 0.2251, 0.7354], ["N", 0.5364, 0.5961, 0.63], ["N", 0.1684, 0.2962, 0.7593], ["N", 0.1695, 0.6618, 0.9095], ["N", 0.5226, 0.0414, 0.9612], ["O", 0.0472, 0.6723, 0.7264], ["N", 0.6396, 0.3818, 0.6321], ["Si", 0.68, 0.3309, 0.9288], ["N", 0.3007, 0.016, 0.8158], ["Si", 0.6071, 0.7363, 0.7594], ["N", 0.0777, 0.3989, 0.6741], ["N", 0.9888, 0.9464, 0.6303], ["O", 0.3547, 0.1605, 0.6366], ["N", 0.6806, 0.9085, 0.7709], ["Al", 0.3228, 0.9837, 0.6522], ["N", 0.0854, 0.0205, 0.8591], ["N", 0.3001, 0.3426, 0.9163], ["N", 0.9623, 0.3725, 0.764], ["O", 0.6182, 0.9696, 0.6853], ["Al", 0.9895, 0.1617, 0.9404], ["N", 0.1673, 0.6654, 0.6794], ["O", 0.6073, 0.7654, 0.9659], ["O", 0.0561, 0.2606, 0.6217], ["O", 0.8762, 0.7479, 0.8893], ["Si", 0.6359, 0.8437, 0.899], ["N", 0.8979, 0.4288, 0.8164], ["Si", 0.805, 0.6274, 0.7498], ["N", 0.7966, 0.4976, 0.9174], ["N", 0.6145, 0.5075, 0.8779], ["Al", 0.2856, 0.4543, 0.9444], ["O", 0.1908, 0.6408, 0.7784], ["N", 0.7005, 0.4722, 0.7321], ["Al", 0.0485, 0.2907, 0.788], ["Al", 0.5009, 0.5596, 0.7037], ["Al", 0.6711, 0.5567, 0.6447], ["Al", 0.9166, 0.6148, 0.8102], ["Si", 0.8932, 0.9958, 0.6497], ["Al", 0.1548, 0.6511, 0.6415], ["Si", 0.501, 0.3583, 0.8594], ["O", 0.8685, 0.7613, 0.7291], ["Si", 0.9766, 0.0738, 0.7008], ["Si", 0.4078, 0.3101, 0.9376], ["N", 0.9874, 0.4931, 0.6317], ["N", 0.1872, 0.5636, 0.8593], ["Si", 0.6988, 0.446, 0.6969], ["Si", 0.6614, 0.0696, 0.9406], ["O", 0.6876, 0.6505, 0.7678], ["N", 0.4733, 0.482, 0.9571], ["O", 0.0362, 0.0775, 0.9143], ["N", 0.7729, 0.2139, 0.8606], ["Al", 0.5152, 0.8488, 0.7129], ["O", 0.1277, 0.3068, 0.9601], ["O", 0.9204, 0.6221, 0.7718], ["Si", 0.3639, 0.0127, 0.9476], ["O", 0.2687, 0.6056, 0.9579], ["Si", 0.2384, 0.0918, 0.8393], ["O", 0.3813, 0.8075, 0.8096], ["N", 0.9246, 0.1279, 0.8084], ["O", 0.5956, 0.9305, 0.9202], ["O", 0.7945, 0.2269, 0.6667], ["Si", 0.8417, 0.5456, 0.9513], ["N", 0.7228, 0.3761, 0.9629], ["N", 0.3888, 0.176, 0.7493], ["N", 0.1651, 0.8263, 0.6314], ["N", 0.5987, 0.7398, 0.722], ["Si", 0.12, 0.305, 0.6528], ["Al", 0.3073, 0.7214, 0.8818], ["Al", 0.346, 0.1643, 0.7888], ["N", 0.0094, 0.7928, 0.6792], ["Al", 0.6606, 0.0535, 0.6522], ["N", 0.6836, 0.1248, 0.7866], ["N", 0.6148, 0.1074, 0.729], ["N", 0.8494, 0.9283, 0.6828], ["Al", 0.0565, 0.5645, 0.7524], ["N", 0.3895, 0.4493, 0.8489], ["N", 0.6725, 0.95, 0.8315], ["O", 0.7474, 0.5845, 0.8164]]}, "definitions": "The barrier for holes is the channel's valence edge less the insulator's, and that for electrons is the insulator's conduction edge less the channel's. By our own rule, the glass's valence edge passes over one filled level for every 20 anions, which in oxides usually puts it 0.2 to 0.7 eV under the highest, and with nitrogen can put it further. Its conduction edge passes over up to as many empty levels that are spread over fewer than ten atoms.", "run_times": ["r²SCAN and HSE06 on the channel's crystal (4 atoms): 11 s on 16 vCPUs (Intel Xeon).", "melt, quench and vibrations of the glass with PET-MAD, 6 runs (133 atoms): 2,702 to 4,675 s each on 4 vCPUs (AMD EPYC).", "r²SCAN relaxation of the glass in the DFT code, 6 runs (133 atoms): 99 to 335 s each on 16 vCPUs (AMD EPYC, Intel Xeon).", "levels of the glass in the DFT code, once with HSE06 and twice with dielectric-dependent PBE0, 6 runs (133 atoms): 157 to 650 s each on 16 vCPUs (AMD EPYC, Intel Xeon).", "melt and quench of the insulator on the channel with PET-MAD, 10 runs (317 atoms): 841 to 2,036 s each on 16 vCPUs (AMD EPYC).", "r²SCAN relaxation of the stack in the DFT code, 10 runs (407 atoms): 365 to 685 s each on 16 vCPUs (AMD EPYC, Intel Xeon)."]}